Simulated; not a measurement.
{"formula": "Nb2CAs", "space_group": "P6_3/mmc", "property": "the elastic constants, and the bulk, shear and Young's moduli, in HSE06+D3", "method": {"name": "small strains in HSE06, starting from the crystal as relaxed in HSE06+D3", "program": "dft", "run_in": "HSE06+D3", "as_run": ["The DFT code strained the relaxed crystal in HSE06+D3. Its stresses are corrected for a coarse k-mesh by runs of r²SCAN+rVV10. r²SCAN+rVV10 has next to no gap there, so a second coarse mesh checks that correction."], "in_general": "The crystal is relaxed in HSE06, with D3 dispersion if its ground state is in HSE06+D3 or has layers, chains or molecules, and strained slightly along each independent direction, in its magnetic order. Each cell's atoms are relaxed on a coarse k-mesh, and r²SCAN's change of stress on a fine one corrects for that, except in magnetic, correlated or nearly gapless insulators. The moduli are Hill's means at 0 K. The DFT code relaxes the crystal and each strained cell's atoms, and gives the stresses. Our own scripts combine them and fit the constants."}, "notes": ["The DFT code strained the relaxed crystal in HSE06+D3. Its stresses are corrected for a coarse k-mesh by runs of r²SCAN+rVV10. r²SCAN+rVV10 has next to no gap there, so a second coarse mesh checks that correction."], "structure": {"cell": {"a": 3.267, "c": 11.744}, "sites": [["Nb", "4f", "1/3", "2/3", 0.5949], ["C", "2a", 0, 0, 0], ["As", "2c", "1/3", "2/3", 0.25]], "relaxed_in": "HSE06+D3", "starting_structure": "a calculated one from the Materials Project"}, "values": {"bulk_modulus_in_HSE06+D3_in_GPa": 251, "shear_modulus_in_HSE06+D3_in_GPa": 158, "Young's_modulus_in_HSE06+D3_in_GPa": 393}, "notes_on_the_results": {"notes": ["Elastic constants in GPa (atoms relaxed under strains of about 2%, x along a and y in the plane of a and b): C₁₁ = 411, C₁₂ = 127, C₁₃ = 191, C₃₃ = 430, C₄₄ = 218.", "A polycrystal, by Hill's mean: bulk modulus 251 GPa, shear modulus 158 GPa, Young's modulus 393 GPa, Poisson's ratio 0.24.", "With 243 k-points on the coarse mesh in place of 192, the bulk and shear moduli are 251 and 158 GPa, and single strains' stiffnesses move by up to 2%.", "Held at HSE06+D3's lattice and not its own, and with its atoms relaxed, r²SCAN+rVV10 gives a bulk modulus of 274 GPa and a shear modulus of 150 GPa."], "on_the_method": {"caveats": ["With 243 k-points on the coarse mesh in place of 192, the bulk and shear moduli are 251 and 158 GPa, and single strains' stiffnesses move by up to 2%."]}}, "run_times": {"this_calculation": ["r²SCAN+rVV10 relaxation in a fixed cell for the elastic constants, 5 runs (8 atoms, 2,646 k-points): from 17 s (3 steps) to 3.0 min (4 steps) on 16 vCPUs, summing to 5.7 min.", "HSE06+D3 relaxation in a fixed cell for the elastic constants, 4 runs (8 atoms, 192 k-points): from 60 s (4 steps) to 5.7 min (5 steps) on 16 vCPUs, summing to 10 min.", "r²SCAN+rVV10 single point for the elastic constants, 8 runs (8 atoms): from 4 s (192 k-points) to 8 s (243 k-points) on 4 vCPUs (AMD EPYC), summing to 45 s.", "r²SCAN+rVV10 single point for the elastic constants, 4 runs (8 atoms, 2,646 k-points): 7 to 24 s each on 16 vCPUs, summing to 64 s.", "HSE06+D3 single point for the elastic constants, 4 runs (8 atoms, 243 k-points): 28 to 52 s each on 16 vCPUs (AMD EPYC), summing to 3.0 min.", "Together these used 5.4 vCPU-hours."]}}